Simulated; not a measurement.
{"formula": "K2EuGeSe5", "space_group": "P2_1/c", "property": "formation and cohesive energy", "units": {"formation energy": "eV per atom", "cohesive energy": "eV per atom"}, "notes": ["The measured volume is a single paper's, mostly at room temperature, and other papers' can differ from it by 1 or 2%.", "These energies are for 0 K, without zero-point motion, and without spin–orbit coupling unless their method names it.", "The starting structure is a measured one from the Crystallography Open Database, with 36 atoms in the primitive cell.", "Each ground state has the lowest of a few collinear magnetic orders, which needn't be the real crystal's.", "A method without structure_from relaxed the crystal itself. Its time sums all of its runs on this crystal, with any search of magnetic orders. A method with structure_from starts from that ground state, whose runs its time leaves out, and so does one with relaxed_again_from, which then relaxes the crystal by its own method. Runs on elements and free atoms, which many crystals share, are mostly left out too. Machines differ, so like runs' times can differ severalfold. K-points are counted before symmetry."], "notes_on_several_methods": [{"methods": ["AM05", "BLYP", "PBE", "PBEsol in VASP 6.6.1", "revPBE", "RPBE", "optB88-vdW", "rev-vdW-DF2", "rVV10", "vdW-DF2", "vdW-DF3-opt2"], "note": "The ground state's runs didn't search the filling of the open d or f shell, so a state of lower energy, perhaps with a gap, may have been missed."}], "caution": "Some of these results are doubtful; see the notes after them.", "calculated": {"the local density approximation": [{"method": "LDA", "program": "our DFT code", "notes": ["Its PAW files were made for PBE, and in tests two programs' LDA formation energies typically differed by 0.01 eV per atom, and by 0.02 in oxides."], "values": {"formation energy": -1.059}, "volume_above_measured_percent": -9.1, "magnetic_order": "antiferromagnetic", "vCPU_hours": 7.8, "longest_run": "Our DFT code, LDA single point with band energies (36 atoms, 54 k-points, bands at 80 k-points, spin-polarised): 3.8 min on 16 vCPUs (AMD EPYC)"}], "GGAs": [{"method": "AM05", "program": "VASP 6.6.1", "values": {"formation energy": -1.026}, "volume_above_measured_percent": -1.6, "magnetic_order": "antiferromagnetic"}, {"method": "BLYP", "program": "our DFT code", "caution": "Some of these results are doubtful; see the notes after them.", "values": {"formation energy": -1.062}, "volume_above_measured_percent": 11.8, "magnetic_order": "antiferromagnetic, undecided", "vCPU_hours": 13, "longest_run": "Our DFT code, BLYP relaxation (36 atoms, 54 k-points, spin-polarised, 12 steps): 12 min on 16 vCPUs (Intel Xeon)"}, {"method": "PBE", "program": "VASP 6.6.1", "caution": "Some of these results are doubtful; see the notes after them.", "values": {"formation energy": -1.037}, "volume_above_measured_percent": 2.7, "magnetic_order": "antiferromagnetic, undecided"}, {"method": "PBE", "program": "our DFT code", "caution": "Some of these results are doubtful; see the notes after them.", "values": {"formation energy": -1.038}, "volume_above_measured_percent": 2.9, "magnetic_order": "antiferromagnetic, undecided", "vCPU_hours": 11, "longest_run": "Our DFT code, PBE single point (36 atoms, 96 k-points, spin-polarised): 3.7 min on 16 vCPUs (AMD EPYC)"}, {"method": "PBEsol", "program": "our DFT code", "values": {"formation energy": -1.039}, "volume_above_measured_percent": -4.3, "magnetic_order": "antiferromagnetic, undecided", "vCPU_hours": 8.4, "longest_run": "Our DFT code, PBEsol single point with band energies (36 atoms, 54 k-points, bands at 71 k-points, spin-polarised): 5.8 min on 16 vCPUs (Intel Xeon)"}, {"method": "PBEsol", "program": "VASP 6.6.1", "values": {"formation energy": -1.036}, "volume_above_measured_percent": -3.5, "magnetic_order": "antiferromagnetic"}, {"method": "revPBE", "program": "our DFT code", "caution": "Some of these results are doubtful; see the notes after them.", "values": {"formation energy": -0.995}, "volume_above_measured_percent": 9.3, "magnetic_order": "antiferromagnetic, undecided", "vCPU_hours": 12, "longest_run": "Our DFT code, revPBE single point with band energies (36 atoms, 36 k-points, bands at 69 k-points, spin-polarised): 7.5 min on 16 vCPUs (Intel Xeon)"}, {"method": "RPBE", "program": "our DFT code", "caution": "Some of these results are doubtful; see the notes after them.", "values": {"formation energy": -0.984}, "volume_above_measured_percent": 11.4, "magnetic_order": "ferromagnetic, undecided", "vCPU_hours": 13, "longest_run": "Our DFT code, RPBE single point (36 atoms, 72 k-points, spin-polarised): 3.5 min on 16 vCPUs (Intel Xeon)"}], "GGAs with dispersion forces": [{"method": "BEEF-vdW", "program": "VASP 6.6.1", "values": {"formation energy": -1.056}, "volume_above_measured_percent": 6.0, "magnetic_order": "ferromagnetic, undecided"}, {"method": "optB86b-vdW", "program": "VASP 6.6.1", "values": {"formation energy": -1.073}, "volume_above_measured_percent": -2.6, "magnetic_order": "antiferromagnetic"}, {"method": "optB88-vdW", "program": "VASP 6.6.1", "values": {"formation energy": -1.097}, "volume_above_measured_percent": -1.0, "magnetic_order": "antiferromagnetic"}, {"method": "PBE+D3", "program": "our DFT code", "values": {"formation energy": -1.066}, "volume_above_measured_percent": -3.9, "magnetic_order": "antiferromagnetic, undecided", "vCPU_hours": 9.1, "longest_run": "Our DFT code, PBE+D3 single point with band energies (36 atoms, 54 k-points, bands at 71 k-points, spin-polarised): 3.5 min on 16 vCPUs (AMD EPYC)"}, {"method": "rev-vdW-DF2", "program": "VASP 6.6.1", "values": {"formation energy": -1.058}, "volume_above_measured_percent": -1.9, "magnetic_order": "antiferromagnetic"}, {"method": "revPBE+D3", "program": "our DFT code", "values": {"formation energy": -1.069}, "volume_above_measured_percent": -4.7, "magnetic_order": "antiferromagnetic, undecided", "vCPU_hours": 8.5, "longest_run": "Our DFT code, revPBE+D3 single point with band energies (36 atoms, 54 k-points, bands at 71 k-points, spin-polarised): 5.0 min on 16 vCPUs (Intel Xeon)"}, {"method": "rVV10", "program": "VASP 6.6.1", "values": {"formation energy": -1.04}, "volume_above_measured_percent": 0.9, "magnetic_order": "antiferromagnetic, undecided"}, {"method": "vdW-DF-cx", "program": "VASP 6.6.1", "values": {"formation energy": -1.06}, "volume_above_measured_percent": -3.6, "magnetic_order": "antiferromagnetic"}, {"method": "vdW-DF2", "program": "VASP 6.6.1", "caution": "Some of these results are doubtful; see the notes after them.", "values": {"formation energy": -1.084}, "volume_above_measured_percent": 8.8, "magnetic_order": "antiferromagnetic, undecided"}, {"method": "vdW-DF3-opt2", "program": "VASP 6.6.1", "values": {"formation energy": -1.057}, "volume_above_measured_percent": -3.1, "magnetic_order": "antiferromagnetic"}], "meta-GGAs": [{"method": "LAK", "program": "VASP 6.6.1", "values": {"formation energy": -1.152}, "volume_above_measured_percent": 3.5, "magnetic_order": "ferromagnetic, undecided"}, {"method": "r²SCAN", "program": "our DFT code", "values": {"formation energy": -1.202, "cohesive energy": 3.47}, "volume_above_measured_percent": 0.0, "magnetic_order": "ferromagnetic, undecided", "vCPU_hours": 9.6, "longest_run": "Our DFT code, r²SCAN single point (72 atoms, 24 k-points, spin-polarised): 3.8 min on 16 vCPUs (Intel Xeon)"}, {"method": "r²SCAN", "program": "VASP 6.6.1", "values": {"formation energy": -1.201, "cohesive energy": 3.48}, "volume_above_measured_percent": -0.1, "magnetic_order": "ferromagnetic, undecided"}, {"method": "r²SCAN+D3", "program": "our DFT code", "values": {"formation energy": -1.221}, "volume_above_measured_percent": -3.0, "magnetic_order": "ferromagnetic, undecided", "vCPU_hours": 11, "longest_run": "Our DFT code, r²SCAN+D3 single point with band energies (36 atoms, 48 k-points, bands at 71 k-points, spin-polarised): 5.3 min on 16 vCPUs (Intel Xeon)"}, {"method": "r²SCAN+D4", "program": "our DFT code", "values": {"formation energy": -1.197}, "volume_above_measured_percent": -1.8, "magnetic_order": "ferromagnetic, undecided", "vCPU_hours": 11, "longest_run": "Our DFT code, r²SCAN+D4 single point with band energies (36 atoms, 48 k-points, bands at 71 k-points, spin-polarised): 5.4 min on 16 vCPUs (Intel Xeon)"}, {"method": "r²SCAN+rVV10", "program": "our DFT code", "values": {"formation energy": -1.207, "cohesive energy": 3.63}, "volume_above_measured_percent": -2.9, "magnetic_order": "ferromagnetic, undecided", "vCPU_hours": 13, "longest_run": "Our DFT code, r²SCAN+rVV10 relaxation (36 atoms, 24 k-points, spin-polarised, 10 steps): 8.2 min on 16 vCPUs (Intel Xeon)"}], "hybrid functionals": [{"method": "B3LYP", "program": "our DFT code", "values": {"formation energy": -1.173}, "volume_above_measured_percent": 9.8, "magnetic_order": "ferromagnetic", "vCPU_hours": 18, "longest_run": "Our DFT code, B3LYP single point (36 atoms, 2 k-points, spin-polarised): 14 min on 16 vCPUs (Intel Xeon)", "notes_on_the_results": {"notes": ["Its formation energy is from bcc K (space group Im-3m), distorted bcc Eu (space group Cmme, antiferromagnetic in the lowest state that our search found in B3LYP), Ge (space group Fd-3m) and trigonal Se (space group P3_121)."]}}, {"method": "HSE06", "program": "our DFT code", "values": {"formation energy": -1.143}, "volume_above_measured_percent": 2.6, "magnetic_order": "ferromagnetic", "vCPU_hours": 18, "longest_run": "Our DFT code, HSE06 single point (36 atoms, 2 k-points, spin-polarised): 18 min on 16 vCPUs (Intel Xeon)", "notes_on_the_results": {"notes": ["Its formation energy is from bcc K (space group Im-3m), distorted bcc Eu (space group Cmme, antiferromagnetic in the lowest state that our search found in HSE06), Ge (space group Fd-3m) and trigonal Se (space group P3_121)."]}}, {"method": "HSE06+D3", "program": "our DFT code", "values": {"formation energy": -1.212}, "volume_above_measured_percent": -6.1, "magnetic_order": "ferromagnetic", "vCPU_hours": 18, "longest_run": "Our DFT code, HSE06+D3 single point (36 atoms, 2 k-points, spin-polarised): 13 min on 16 vCPUs (Intel Xeon)", "notes_on_the_results": {"notes": ["Its formation energy is from bcc K (space group Im-3m), distorted bcc Eu (space group Cmme, antiferromagnetic in the lowest state that our search found in HSE06+D3), Ge (space group Fd-3m) and trigonal Se (space group P3_121)."]}}, {"method": "HSEsol", "program": "our DFT code", "values": {"formation energy": -1.161}, "volume_above_measured_percent": -2.6, "magnetic_order": "ferromagnetic", "vCPU_hours": 38, "longest_run": "Our DFT code, HSEsol relaxation (36 atoms, 2 k-points, spin-polarised, 7 steps): 58 min on 16 vCPUs (AMD EPYC)", "notes_on_the_results": {"notes": ["Its formation energy is from bcc K (space group Im-3m), distorted bcc Eu (space group Cmme, antiferromagnetic in the lowest state that our search found in HSEsol), Ge (space group Fd-3m) and trigonal Se (space group P3_121)."]}}, {"method": "PBE0", "program": "our DFT code", "values": {"formation energy": -1.155}, "volume_above_measured_percent": 2.5, "magnetic_order": "ferromagnetic", "vCPU_hours": 18, "longest_run": "Our DFT code, PBE0 single point (36 atoms, 2 k-points, spin-polarised): 15 min on 16 vCPUs (Intel Xeon)", "notes_on_the_results": {"notes": ["Its formation energy is from bcc K (space group Im-3m), distorted bcc Eu (space group Cmme, antiferromagnetic in the lowest state that our search found in PBE0), Ge (space group Fd-3m) and trigonal Se (space group P3_121)."]}}, {"method": "r²SCAN0", "program": "our DFT code", "values": {"formation energy": -1.259}, "volume_above_measured_percent": 0.8, "magnetic_order": "ferromagnetic", "vCPU_hours": 17, "longest_run": "Our DFT code, r²SCAN0 single point (36 atoms, 2 k-points, spin-polarised): 13 min on 16 vCPUs (AMD EPYC)", "notes_on_the_results": {"notes": ["Its formation energy is from bcc K (space group Im-3m), distorted bcc Eu (space group Cmme, antiferromagnetic in the lowest state that our search found in r²SCAN0), Ge (space group Fd-3m) and trigonal Se (space group P3_121)."]}}, {"method": "r²SCANh", "program": "our DFT code", "values": {"formation energy": -1.227}, "volume_above_measured_percent": 0.4, "magnetic_order": "ferromagnetic", "vCPU_hours": 17, "longest_run": "Our DFT code, r²SCANh single point (36 atoms, 2 k-points, spin-polarised): 15 min on 16 vCPUs (Intel Xeon)", "notes_on_the_results": {"notes": ["Its formation energy is from bcc K (space group Im-3m), distorted bcc Eu (space group Cmme, antiferromagnetic in the lowest state that our search found in r²SCANh), Ge (space group Fd-3m) and trigonal Se (space group P3_121)."]}}]}, "without_a_value": [{"methods": ["r²SCAN in ABINIT"], "why": "It gave no result. It was stopped before it finished."}, {"methods": ["SCAN in VASP"], "why": "Our set-up doesn't run it."}, {"methods": ["revTPSS in VASP"], "why": "Our set-up doesn't run it."}, {"methods": ["MS2 in VASP"], "why": "Our set-up doesn't run it."}, {"methods": ["r²SCAN-L in VASP"], "why": "Our set-up doesn't run it."}, {"methods": ["OFR2 in VASP"], "why": "Our set-up doesn't run it."}], "notes_on_the_results": {"notes_on_several_methods": [{"methods": ["BLYP", "PBE", "revPBE", "RPBE", "vdW-DF2"], "note": "Its relaxation moved far from the starting structure, so its bonding may differ from the real crystal's."}]}}